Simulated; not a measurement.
{"molecule": "SiMe3(SMe)", "what": "The cross section and rate for the ionisation of (methanethiolato)trimethylsilane by electrons, with its polarisability, in the gas", "formula": "C4H12SSi", "ligands": {"Me": "methyl", "SMe": "methanethiolato"}, "about": "Each species is calculated as one molecule in vacuum, in its lowest form found. Molecules are chosen to fill series, and some have never been made.", "series": ["The ions of MMe3(SMe), in the gas", "The ions of Si(SMe)X3, in the gas", "The ions of SiMe3X, in the gas"], "method": {"structure": "The lowest form found of the neutral, a singlet, from starts that the learned potential OrbMol-v2 proposed. It was relaxed in ωB97X-D3(BJ), in PySCF.", "cross_section": "The binary-encounter-Bethe (BEB) model of Kim and Rudd (Phys. Rev. A 50, 3954), a formula with no fitted constant, on the binding and kinetic energies of Hartree–Fock orbitals from PySCF 2.15.1. Those are in def2-TZVP. The level with the largest share (96%) of the orbital that ωB97X-D3(BJ)'s ion lacks is moved to ωB97M-V's vertical ionisation energy, as is any that lies above that, and the others keep Hartree–Fock's energies, which are often too deep. The rates depend strongly on those levels, so they're rougher than the peak. It's the total over all the ions that a collision gives, but leaves out excitation followed by autoionisation. Orbitals of like energies are listed together. Atoms beyond Ne have that basis uncontracted, and SBKJC core potentials, after Huo and Kim (Chem. Phys. Lett. 319, 576). Ionisation from those cores is left out.", "on_G₀W₀'s_levels": "The same sum, on ωB97X-D3(BJ)'s orbitals in that basis, with their binding energies from PySCF's G₀W₀ (density-fitted, by analytic continuation), and with no level moved. Each estimates a band of the photoelectron spectrum, without spin–orbit coupling, though beyond about 20 eV a real band often breaks up into satellites. Levels that DFT puts deeper than 40 eV only keep DFT's energies, and are marked so. A level's make-up is Löwdin's, in the free atoms' orbitals.", "dipole_and_polarisability": "ωB97M-V without its VV10 term, in PySCF, with all electrons in x2c-TZVPPall and diffuse functions. The polarisability is the electronic part alone, from the dipole in small static fields."}, "checks_against_measurements": ["On 13 measured peak cross sections of main-group molecules (etchants, CO2 and halides of Si, Ga, Ge and Sn), BEB on Hartree–Fock's levels is off by a mean of 1.54 Å² (20.6%), and it misses the limits that were set beforehand (20% in values, 50% in their differences, and 85% of those with the right sign). Its mean signed error is -9.8%, and its largest is 3.71 Å². Its differences between related molecules are 38% off, and 10 of the 11 that are clearly not zero have the right sign. On those 13, BEB on G₀W₀'s levels is off by 22.7%, and misses the limits too. On 7 more (alcohols, oxides of nitrogen and C2H2), which are too few to judge, the two are off by 12.5% and 20.6%, or 16.1% and 19.5% with a rough value for SiMe4.", "The rates, and the cross sections away from the peak, aren't checked.", "On 240 measured photoelectron bands up to 20 eV, of 50 small closed-shell molecules with no metal (matched in order), G₀W₀ is off by a mean of 0.24 eV (1.6%) and at most 1.0 eV, which passes the limit of 3% that was set beforehand. On 58 measured first bands of closed shells, many with heavy atoms, G₀W₀ is off by a mean of 0.15 eV (1.3%) and at most 0.5 eV, which passes the limit of 3% that was set beforehand. Radicals' aren't checked.", "On 16 measured polarisabilities (of hydrides, halides, three metallocenes and OsO4), ωB97M-V is off by a mean of 0.31 Å³ (3.6%), which passes the limit of 6% that was set beforehand, as do its trends. It had no case like this one, so this counts as unchecked."], "vertical_ionisation_energy_eV": {"ωB97M-V": 8.65, "PBE0-D3(BJ)": 8.47, "r²SCAN-D4": 8.39, "B2GP-PLYP-D3(BJ)": 8.61, "CCSD(T)": 8.74}, "Hartree–Fock_orbitals_[binding_eV,kinetic_eV,electrons]": [[9.3, 21.1, 2, "moved to the ionisation energy"], [10.9, 22.3, 2], [11.9, 28.1, 4], [13.2, 25.4, 2], [14.6, 26.5, 4], [14.8, 25.8, 2], [15.2, 24.6, 4], [15.5, 23.7, 2], [16.0, 23.7, 4], [17.2, 20.0, 2], [23.0, 22.9, 2], [25.2, 33.0, 4], [26.3, 29.1, 2], [28.0, 22.3, 2], [305.2, 435.9, 8]], "BEB_cross_section_Å²": {"10 eV": 0.326, "12 eV": 0.957, "15 eV": 2.67, "20 eV": 7.03, "30 eV": 13.1, "50 eV": 17.8, "70 eV": 18.5, "100 eV": 17.7, "200 eV": 13.6, "500 eV": 7.81, "1000 eV": 4.68}, "its_peak": {"eV": 69, "Å²": 18.5}, "BEB_rate_coefficient_for_Maxwellian_electrons_m³_per_s": {"kT = 2 eV": {"value": 5.6e-16, "with_the_methods'_highest_and_lowest_ionisation_energies": [5.4e-16, 6.3e-16]}, "kT = 3 eV": {"value": 4.1e-15, "with_the_methods'_highest_and_lowest_ionisation_energies": [4e-15, 4.4e-15]}, "kT = 5 eV": {"value": 2.6e-14, "with_the_methods'_highest_and_lowest_ionisation_energies": [2.5e-14, 2.7e-14]}, "kT = 10 eV": {"value": 1.3e-13, "with_the_methods'_highest_and_lowest_ionisation_energies": [1.3e-13, 1.3e-13]}}, "on_G₀W₀'s_levels": {"G₀W₀_levels_[binding_eV,kinetic_eV,electrons,make-up]": [[8.9, 21.8, 2, "84% S 3p"], [10.4, 22.9, 2, "62% S 3p"], [11.2, 28.7, 4, "64% C 2p"], [12.5, 25.9, 2, "39% C 2p, 35% S 3p"], [13.8, 27.1, 4, "59% C 2p, 38% H 1s"], [14.0, 26.4, 2, "58% C 2p, 36% H 1s"], [14.4, 24.9, 4, "60% C 2p, 34% H 1s"], [14.6, 23.9, 2, "58% C 2p, 32% H 1s"], [15.0, 23.8, 4, "58% C 2p, 31% H 1s"], [15.8, 20.3, 2, "48% C 2p"], [20.2, 24.3, 2, "33% S 3s, 21% H 1s"], [22.2, 33.8, 4, "52% C 2s, 37% H 1s"], [23.0, 29.3, 2, "49% C 2s, 32% H 1s"], [24.0, 21.8, 2, "32% S 3s, 32% C 2s"], [279.3, 435.5, 8, "99% C 1s", "DFT's"]], "BEB_cross_section_Å²": {"10 eV": 0.255, "12 eV": 1.12, "15 eV": 3.29, "20 eV": 8.28, "30 eV": 15.0, "50 eV": 19.9, "70 eV": 20.5, "100 eV": 19.5, "200 eV": 14.9, "500 eV": 8.45, "1000 eV": 5.05}, "its_peak": {"eV": 66, "Å²": 20.5}, "BEB_rate_coefficient_for_Maxwellian_electrons_m³_per_s": {"kT = 2 eV": 6.2e-16, "kT = 3 eV": 4.8e-15, "kT = 5 eV": 3e-14, "kT = 10 eV": 1.5e-13}, "agreement": "Its first level, at 8.86 eV, is 2% above ωB97M-V's vertical ionisation energy. Its peak is 11% above that on Hartree–Fock's levels, and its rate at kT = 3 eV is 16% above theirs."}, "in_ωB97M-V": {"dipole_moment_D": 1.65, "mean_polarisability_Å³": 14.7}, "atoms_in_ωB97X-D3(BJ)_Å": "Si 0.000 0.000 0.000; C 1.474 -0.914 -0.689; H 2.291 -0.211 -0.917; H 1.852 -1.654 0.033; H 1.211 -1.444 -1.617; C 0.444 0.882 1.588; H 1.220 1.642 1.400; H 0.830 0.172 2.336; H -0.427 1.397 2.023; C -0.653 1.241 -1.237; H -0.925 0.747 -2.182; H -1.544 1.764 -0.855; H 0.112 2.005 -1.454; C -2.820 -0.511 1.029; S -1.461 -1.516 0.375; H -3.649 -1.192 1.264; H -3.170 0.221 0.289; H -2.525 0.010 1.951", "run_times": ["ωB97X-D3(BJ) relaxations of a neutral species, with its vibrations, and its single points in four functionals and with spin–orbit coupling, and its ions at that structure, its Hartree–Fock orbitals and its dipole in small fields, in PySCF (18 atoms): 377 s on 8 vCPUs (Intel Xeon).", "ωB97X-D3(BJ) single points of a neutral and its cation, with the neutral's Hartree–Fock orbitals and G0W0 levels, in PySCF (18 atoms): 108 s on 4 vCPUs (Intel Xeon)."]}